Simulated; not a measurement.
{"what": "Modifying a surface, as before an etch: added S, on bare Pd(111)", "coverage": "4 S atoms in the cell, which is 5.1 per nm², or 1/3 for each (1×1) cell of the unreconstructed face", "series": "The coverage changes, through 1, 3, 4, 6, 9 and 12 in the cell.", "method": "Plane-wave PAW DFT in our DFT code, with a smooth cutoff centred on 570 eV, a shifted 4×4 mesh, a dipole correction, and Gaussian smearing of 0.2 eV, extrapolated to zero. Slabs and gases were relaxed in r²SCAN+rVV10. RPBE and rev-vdW-DF2 are single points on the r²SCAN+rVV10 structures and lattice, and of those only rev-vdW-DF2 has dispersion. The cell keeps the untreated lattice, so a modified layer can be strained. Energies have no zero-point, thermal or spin–orbit terms, and none is a barrier. Each slab's energy had a search for lower electronic states, spin-polarised ones included. Each gas is the lowest of a few shapes, in each functional's own lowest spin, which needn't be the measured ground state.", "starting_surface": "Pd₆₀, over 78.6 Å². The slab was cut from the bulk crystal, with 5 atomic layers. The lowest 2 are held at the bulk's places.", "search": "Basin hopping with short anneals, on the learned potentials PET-MAD-XS and PET-MAD-S (1.6), which have no spin, tried 8,649 structures, with the added atoms on the surface, in its bonds and beneath it. The lowest structures with other added elements were also tried here, first on a learned potential. The surface's own atoms could move, but none was added or lost. A structure didn't count if a molecule had come off, if two like added atoms had bonded, if one lay among the held atoms, or if it stood over 6 Å above the starting top. DFT calculated 16 of them and relaxed 2, with PET-MAD-S choosing the optimiser's steps. The lowest in this cell needn't be the real surface's form, nor one that it can reach.", "known_errors": "This kind's check against measurements passed for structures, and missed for energies and levels. In r²SCAN+rVV10, 25 bond lengths of adatoms on metals, Si and Ge were off by a mean 1.3% (0.03 Å), and the commonest site was right in all 30 layers, though for I on Ni(100) the lowest structure was a rebuilt one, and not the measured overlayer. It overbound H, O, Cl and I on metals by a mean 12% of the bond to the free atom (0.41 eV in 14 cases, against a mark of 8%), and by 28% in the four with a halogen. On those 14, rev-vdW-DF2 erred by 12% and RPBE by 5%. They take the lowest calculated coverage, which can be below the measured one. In r²SCAN+rVV10, eight changes of a work function, ionisation energy or electron affinity were off by a mean 38% (0.51 eV, against a mark of 25%), and 11 of 12 measured signs were right. The largest error was 87% (2.6 eV), for O on diamond, where the search found a rebuilt layer that the real surface needn't have. Against nine measured enthalpies of reactions among main-group gases, the bare electronic energies were off by a mean 2% (0.16 eV) in r²SCAN+rVV10, 8% in RPBE, 5% in rev-vdW-DF2 and 2% in HSE06. Against four of tungsten's fluorides, which also lack spin–orbit coupling, r²SCAN+rVV10 overbound by a mean 7% (0.9 eV). Removal energies haven't been checked against measurements, and aren't etch rates. They can jump by several eV between coverages, with how well the hole heals. Of about 1,600 whose remaining atoms another calculation also reached, a fifth were over 10% lower with the rest in its lowest known form. RPBE's removal energies can be far below the others'. In one test each on Si, TiN and HfO₂, relaxing the slabs in RPBE at its own volume raised them by 1, 5 and 19% (up to 0.65 eV), which closed under a fifth of that difference. A second search, twice as hard and from another seed, ended over 0.05 eV a cell above or below the first in 3 of 78 plain overlayers, and in 33 of 76 rebuilt layers. Those 33 differed by a median 3% of the mean reaction energy (0.04 eV), and four by over 10%. On the same structures and one k-point, VASP differed from our DFT code by a mean 0.7% in both 173 reaction energies (0.01 eV) and 100 removal energies (0.03 eV).", "doubts": ["Some of these results are doubtful; see the notes after them."], "lowest_structure_in_r²SCAN+rVV10": "The added atoms lie on the surface, and break none of its back bonds.", "reaction_energies_eV (negative is downhill)": [{"reaction": "1/2 S₂(g) → S(surface)", "mean_from_the_starting_surface": {"r²SCAN+rVV10": -2.56, "RPBE": -1.85, "rev-vdW-DF2": -2.49}, "methods_on_its_sign": "they agree", "mean_from_3_to_4_in_the_cell": {"r²SCAN+rVV10": -2.44, "RPBE": -1.66, "rev-vdW-DF2": -2.35}}, {"reaction": "S(g) → S(surface)", "mean_from_the_starting_surface": {"r²SCAN+rVV10": -4.98, "RPBE": -4.19, "rev-vdW-DF2": -4.95}, "methods_on_its_sign": "they agree"}, {"reaction": "H₂S(g) → S(surface) + H₂(g)", "mean_from_the_starting_surface": {"r²SCAN+rVV10": -1.74, "RPBE": -1.08, "rev-vdW-DF2": -1.72}, "methods_on_its_sign": "they agree"}], "taking_off_an_atom": {"about": "The energy to take one atom of the surface into the gas, alone or with ligands from within 5 Å. PET-MAD-S ranked up to 12 unlike atoms that have enough within that reach, mostly with only their own and the nearest others, and DFT relaxed what the easiest of those left behind. That had no further search, so each value is an upper bound on its reaction's energy in this cell. A lone atom was taken from a modified site. Bonds and moves are net changes, since a like atom can drop into the hole. Only these products were tried.", "from_this_surface": [{"leaves_as": "Pd(g)", "its_unpaired_electrons_in_r²SCAN+rVV10": 0, "energy_eV": {"r²SCAN+rVV10": 5.14, "RPBE": 3.67, "rev-vdW-DF2": 4.7}, "methods_on_the_sign": "they agree", "bonds_cut": {"Pd–Pd": 9, "Pd–S": 1}, "net_bonds_gained_by_the_rest": {"Pd–S": 4}, "atoms_tried": 1, "largest_move_of_the_rest_Å": 2.09, "doubts": ["Some of these results are doubtful; see the notes after them."], "notes_on_the_results": {"doubts": ["It's magnetic in r²SCAN+rVV10 (16.1 μB over all atoms) but hardly or not at all in RPBE, so that may be r²SCAN's known excess of magnetism.", "In r²SCAN+rVV10 the program warned of: unconfirmed state.", "In RPBE the program warned of: unconfirmed state.", "In rev-vdW-DF2 the program warned of: unconfirmed state."]}}], "from_the_starting_surface": [{"leaves_as": "Pd(g)", "its_unpaired_electrons_in_r²SCAN+rVV10": 0, "energy_eV": {"r²SCAN+rVV10": 5.48, "RPBE": 3.9, "rev-vdW-DF2": 4.99}, "methods_on_the_sign": "they agree", "bonds_cut": {"Pd–Pd": 9}, "atoms_tried": 1, "largest_move_of_the_rest_Å": 0.06, "doubts": ["Some of these results are doubtful; see the notes after them."], "notes_on_the_results": {"doubts": ["It's magnetic in r²SCAN+rVV10 (23.8 μB over all atoms) but hardly or not at all in RPBE, so that may be r²SCAN's known excess of magnetism.", "In r²SCAN+rVV10 the program warned of: unconfirmed state.", "In RPBE the program warned of: unconfirmed state.", "In rev-vdW-DF2 the program warned of: unconfirmed state."]}}]}, "the_modified_layer": {"about": "All in r²SCAN+rVV10, as means over each group. For the surface's own atoms, two numbers are the values before and after the modification. Bonds are judged by distance. A back bond joins two of the starting surface's atoms, other than H and terminal groups, and counts as broken once it's 25% longer or another atom has gone into it. ICOHP (more negative for a stronger covalent bond, and not a bond energy) and the bond order ICOBI come from our DFT code's own, still provisional projection, and compare only between bonds of the same elements. Bader's charges are left out where their basins are in doubt. Löwdin's depend on the projection, and show only trends.", "added_atoms": [{"atoms": "4 S, bonded to 3 Pd, in an fcc hollow", "height_over_those_Å": 1.53, "Bader_charge_e": -0.18, "Löwdin_charge_e": -0.13, "S–Pd": {"length_Å": 2.23, "ICOHP_eV": -3.18, "ICOBI": 0.51}}], "lowest_and_highest_added_atom_over_the_starting_top_Å": [1.57, 1.57], "mean_distance_to_the_nearest_like_added_atom_Å": {"S": 4.76}, "the_surface's_atoms": [{"atoms": "12 Pd, bonded to 1 S of the added atoms", "rise_Å": 0.05, "Bader_charge_e": [-0.04, 0.08], "change_of_Löwdin_charge_e": 0.14, "size_of_the_Hirshfeld_moment_μB": [0.35, 0.01], "back_bonds_an_atom": {"before": 9.0, "kept": 9.0}, "kept_back_bonds": {"to": "Pd", "length_Å": [2.754, 2.76], "ICOHP_eV": [-0.91, -0.8], "ICOBI": [0.171, 0.141]}}], "broken_back_bonds_in_the_cell": 0, "the_cell's_net_and_summed_absolute_moments_μB": {"before": [24.22, 24.2], "after": [15.92, 16.1], "note": "9.2 of that last sum lies on the held atoms at the slab's back, and not in the modified layer."}}, "levels_eV": {"work_function_before_and_after": {"r²SCAN+rVV10": [5.26, 5.41], "RPBE": [5.03, 5.12], "rev-vdW-DF2": [5.5, 5.41]}, "its_change": {"r²SCAN+rVV10": 0.15, "RPBE": 0.09, "rev-vdW-DF2": -0.09}}, "other_structures": {"others_that_r²SCAN+rVV10_relaxed_to_within_0.01_to_0.2_eV_a_cell": 0, "some_with_other_sites_or_bonds (which needn't be the next lowest)": [{"r²SCAN+rVV10_energy_above_this_one_eV_a_cell": 0.24, "added_atoms": "4 S bonded to 3 Pd. Broken bonds of the surface's own: 12. New ones: 12."}]}, "structure": {"about": "Relaxed in r²SCAN+rVV10, in Cartesian Å, and without its 36 deepest atoms.", "cell": [[9.529, 0.0, 0.0], [-4.765, 8.253, 0.0], [0.0, 0.0, 28.0]], "added": ["S -2.38 4.13 12.55", "S 0.00 0.00 12.55", "S 4.76 0.00 12.55", "S 2.38 4.13 12.55"], "others": ["Pd -0.81 6.84 11.03", "Pd 3.95 6.84 11.03", "Pd 6.33 2.72 11.03", "Pd 1.57 2.72 11.03", "Pd 3.95 1.41 11.03", "Pd 6.33 5.53 11.03", "Pd 1.57 5.53 11.03", "Pd 8.72 1.41 11.03", "Pd -3.14 8.25 11.03", "Pd -0.76 4.13 11.03", "Pd 4.01 4.13 11.03", "Pd 1.63 8.25 11.03", "Pd 5.56 6.87 8.75", "Pd -1.60 8.25 8.75", "Pd 3.18 2.74 8.75", "Pd 7.95 2.74 8.75", "Pd 0.78 4.13 8.75", "Pd 0.80 6.87 8.75", "Pd 3.17 8.25 8.75", "Pd 5.55 4.13 8.75", "Pd 0.80 1.38 8.75", "Pd -1.58 5.51 8.75", "Pd 5.56 1.38 8.75", "Pd 3.18 5.51 8.75"]}, "notes_on_the_results": {"doubts": ["It's magnetic in r²SCAN+rVV10 (16.1 μB over all atoms) but hardly or not at all in RPBE, so that may be r²SCAN's known excess of magnetism.", "In r²SCAN+rVV10 the program warned of: unconfirmed state.", "In RPBE the program warned of: unconfirmed state.", "In rev-vdW-DF2 the program warned of: unconfirmed state.", "Of the starting surface: It's magnetic in r²SCAN+rVV10 (24.2 μB over all atoms) but hardly or not at all in RPBE, so that may be r²SCAN's known excess of magnetism."]}, "run_times": ["r²SCAN+rVV10 relaxation of the starting surface in our DFT code, with other functionals' single points (60 atoms): 1,795 s on 16 vCPUs (AMD EPYC).", "r²SCAN+rVV10 relaxations of a gas in our DFT code, with other functionals' single points, 5 runs (1 to 3 atoms): 29 to 671 s each on 8 vCPUs (AMD EPYC).", "relaxations with the treatment undone, on the learned potential PET-MAD-S (1.6): 21 s on 32 vCPUs (AMD EPYC 9755).", "r²SCAN+rVV10 relaxations of the surfaces that products leave behind, in our DFT code, with other functionals' single points, 2 runs (59 to 63 atoms): 1,076 to 1,653 s each on 32 vCPUs (AMD EPYC, AMD EPYC 9755).", "basin hopping on the learned potentials PET-MAD-XS and PET-MAD-S (1.6), 2 runs (64 atoms): 667 to 975 s each on 16 vCPUs (AMD EPYC, Intel Xeon).", "r²SCAN+rVV10 relaxations of a coverage's candidates in our DFT code, with other functionals' single points (64 atoms): 5,961 s on 32 vCPUs (AMD EPYC 9755).", "relaxations with a learned potential, and not DFT (64 atoms): 1 s on one shared H100."]}